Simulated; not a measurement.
{"formula": "KTlAl2Cl8", "space_group": "R-3", "property": "electric field gradients and quadrupole couplings", "method": {"name": "r²SCAN+rVV10", "program": "dft", "known_error": "In our tests on 74 crystals, 83 quadrupole couplings of various elements lay typically 10% from the measured ones, and within 25% four times in five, though small ones can be far off."}, "notes": ["The gradients are for atoms at rest. Vzz is the tensor's principal value of largest size. A coupling is the size of eQVzz/h, for the isotope's tabulated quadrupole moment Q (Stone, IAEA, INDC(NDS)-0833, 2021). A site's number counts its element's sites in the structure's order.", "Spin–orbit coupling is left out, which can move the gradients at and beside Tl. In our tests it moved some heavy elements' by next to nothing, and Bi's in Bi₂Se₃ by over half.", "We haven't compared a gradient at Tl with measurement, so the known error doesn't cover it.", "The remaining notes are on the crystal's structure and ground state.", "Without spin–orbit coupling, the gap in r²SCAN+rVV10 of a halide of Tl or Pb is typically about 10% too narrow.", "With spin–orbit coupling a gap in r²SCAN+rVV10 is usually too narrow, so it needn't be nearer the real one than the gap without."], "values": {"sites": {"K": {"Vzz_1e21_V_per_m2": 0.122, "asymmetry": 0.0, "isotope": "39K", "quadrupole_coupling_size_MHz": 0.178, "highest_NQR_line_MHz": 0.089}, "Tl": {"Vzz_1e21_V_per_m2": -6.37, "asymmetry": 0.0}, "Al": {"Vzz_1e21_V_per_m2": -0.27, "asymmetry": 0.0, "isotope": "27Al", "quadrupole_coupling_size_MHz": 0.972, "highest_NQR_line_MHz": 0.292}, "Cl1": {"Vzz_1e21_V_per_m2": 10.8, "asymmetry": 0.0, "Vzz_axis": "along c (towards a neighbouring Al)", "isotope": "35Cl", "quadrupole_coupling_size_MHz": 21.3, "highest_NQR_line_MHz": 10.6}, "Cl2": {"Vzz_1e21_V_per_m2": 10.7, "asymmetry": 0.3, "Vzz_axis": "towards a neighbouring Al", "isotope": "35Cl", "quadrupole_coupling_size_MHz": 21.2, "highest_NQR_line_MHz": 10.8}}}, "structure": {"cell": {"a": 6.6, "c": 26.787}, "sites": [["K", "3a", 0, 0, 0], ["Tl", "3b", 0, 0, 0.5], ["Al", "6c", 0, 0, 0.2411], ["Cl", "6c", 0, 0, 0.1613], ["Cl", "18f", -0.0003, 0.3982, 0.9347]], "relaxed_in": "r²SCAN+rVV10", "starting_structure": "a calculated one from the Alexandria database"}, "ground_state": {"method": "r²SCAN+rVV10", "program": "dft", "energy_above_hull_meV_per_atom": 9, "magnetic_order": "none"}, "notes_on_the_results": {"notes": ["By Löwdin's projections, Cl1's p orbital along the axis of Vzz holds 1.70 electrons, and the two across it 1.89 each on average; Cl2's p orbital along the axis of Vzz holds 1.70 electrons, and the two across it 1.90 each on average. These counts move charge from anions to cations, so they compare only between sites with like neighbours, and to about 0.03 electron. In our tests an imbalance of under 0.2 electron followed the gradient poorly."]}, "run_times": {"this_property": ["r²SCAN+rVV10 single point with electric field gradients (12 atoms, 196 k-points): 12 s on 16 vCPUs (Intel Xeon).", "r²SCAN+rVV10 single point (12 atoms, 196 k-points): 15 s on 16 vCPUs (Intel Xeon).", "Together these used 7.2 vCPU-minutes."]}}